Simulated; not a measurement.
{"formula": "La3YO6", "space_group": "R-3", "property": "point defect", "of": {"defect": "F on O's site", "site": ["O", "18f", 0.0303, 0.2121, 0.4056]}, "method": {"name": "HSE06 supercell at one k-point, with the atoms held where r²SCAN left them after a search in PBEsol, and corrected for its size", "program": "VASP 6.6.1, with our DFT code for the band gap and the permittivities, and pydefect 0.10.1 for the correction", "known_error": "Twenty donors' levels were 0.13 eV from measured ones on average, but the eight deeper than 0.1 eV were 0.3 off and the worst 1.2."}, "notes": ["Each charge's spin was chosen at a k-point that splits degenerate levels, and in PBEsol unless another came close there, so a higher one may be the true one. Only the nearest neighbours are listed, so longer bonds may be left out.", "The remaining notes are on the crystal's structure and ground state.", "The gap in r²SCAN is typically 20 to 30% too narrow, by our tests."], "caution": "Some of these results are doubtful; see the notes after them.", "values": {"host_band_gap_eV": 5.38, "stable_charges": [1, 0, -1], "transition_levels": [{"charges": "+1/0", "above_valence_band_eV": 5.06, "below_conduction_band_eV": 0.32}, {"charges": "0/-1", "above_valence_band_eV": 5.22, "below_conduction_band_eV": 0.16}]}, "structure": {"cell": {"a": 10.145, "c": 11.787}, "sites": [["La", "18f", 0.0384, 0.2661, 0.2089], ["Y", "3a", 0, 0, 0], ["Y", "3b", 0, 0, 0.5], ["O", "18f", 0.0274, 0.1845, 0.8776], ["O", "18f", 0.0303, 0.2121, 0.4056]], "relaxed_in": "r²SCAN", "starting_structure": "a calculated one from the Alexandria database"}, "ground_state": {"method": "r²SCAN", "program": "our DFT code", "energy_above_hull_meV_per_atom": 4, "magnetic_order": "none"}, "notes_on_the_results": {"notes": ["Charges from +1 to −1 were calculated, in a supercell of 60 atoms whose images lie 10.1 Å apart. There, at one mean-value k-point, away from Γ, VASP relaxed 13 defect structures with PBEsol, and then, with r²SCAN, the best at each charge that the defect held. A relaxation stops, often at its first step in the second functional, once it is predicted to gain under 4 meV more in the first or 8 meV in the second, and that gain is counted. One that runs out of steps may have up to 50 meV left. The size correction (after Kumagai and Oba) uses a static permittivity of 14.9 to 16.6 by axis. Of two sites it is on the one that is lowest at a charge of +1, by 0.03 eV in PBEsol. Its other charges were started only there, and on another site its levels may differ.", "VASP then ran HSE06 on four of the defect's structures and on the perfect cell, with the atoms held. Those are the states that were stable in r²SCAN or might become so, and the hybrid hasn't tested any other charge. The valence-band top is the perfect cell's highest level, moved by r²SCAN's step from its k-point to the true top, and the gap of 5.4 eV is HSE06's by our DFT code.", "As the Fermi level rises through the gap, the defect's charge goes from +1 to 0, then −1. (+1/0) lies 5.06 eV above the valence-band top and 0.32 eV below the conduction-band bottom. (0/−1) lies 5.22 eV above the valence-band top and 0.16 eV below the conduction-band bottom.", "Counting from the valence-band top, the study from r²SCAN's energies, in the same gap, has (+1/0) at 4.95 eV; (0/−1) at 5.12 eV.", "At a charge of +1, it has 1 Y at 2.41 Å and 3 La at 2.50 to 2.67 Å, where O had 1 Y at 2.30 Å and 3 La at 2.37 to 2.52 Å. At a charge of 0, with one unpaired electron and 60% of the atoms' spin on one Y and two La, it has 3 La at 2.49 to 2.56 Å, 1 Y at 2.50 Å and 3 O at 2.90 to 3.00 Å, where O had 1 Y at 2.30 Å, 3 La at 2.37 to 2.52 Å and 3 O at 3.00 to 3.10 Å. At a charge of −1, with two unpaired electrons and 69% of the atoms' spin on two Y and five La, it has 3 La at 2.49 to 2.57 Å, 1 Y at 2.53 Å and 2 O at 2.89 to 2.95 Å, where O had 1 Y at 2.30 Å, 3 La at 2.37 to 2.52 Å and 2 O at 3.00 to 3.10 Å, and lies 0.3 Å off the site.", "Much of the conduction-band bottom lies on La, whose 4f levels r²SCAN misplaces, so the defect's levels are less sure than usual.", "In r²SCAN another spin lay about as low at a charge of −1. The hybrid wasn't run with that spin, so such a charge may be more stable than it seems here.", "The charge 0 is stable by only 0.08 eV, which is within this method's error, so it may not be stable at all. HSE06 often makes so wide a gap too narrow, by a few tenths of an eV or, in the widest, by over 2 eV, so levels may lie further from one edge or both than is given, and one just inside the true gap may be missed.", "The remaining notes are on the crystal's structure and ground state.", "Learned potentials relaxed some other structures of this formula and put them higher, and DFT didn't calculate them, so one may still be lower."]}, "run_times": {"this_property": ["Our DFT code, r²SCAN single point (20 atoms, 32 k-points): 11 s on 4 vCPUs (Intel Xeon 6975P-C).", "Our DFT code, HSE06 single point with band energies (20 atoms, 3×3×3 k-mesh, bands at 1 k-point): 72 s on 16 vCPUs (AMD EPYC).", "Our DFT code, r²SCAN single point with band energies (20 atoms, 54 k-points, bands at 4 k-points): 6 s on 16 vCPUs (AMD EPYC).", "Our DFT code, r²SCAN DFPT Γ-point phonons, permittivity and Born charges with their ground state (20 atoms, 32 k-points, further k-points of its own for the field's response): 32 s on 16 vCPUs (AMD EPYC).", "pydefect, finite-size charge corrections, 22 runs: 2 to 3 s each on 4 vCPUs (AMD EPYC), summing to 50 s.", "Its runs, timed or not, include those on the perfect crystal, and the semilocal search for the defect's structures."]}}